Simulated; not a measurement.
{"formula": "Pb2Bi2Se5", "space_group": "P-3m1", "property": "phonon spectrum", "method": {"name": "harmonic phonons by finite displacements in r²SCAN+rVV10", "program": "The DFT code for the forces and phonopy 4.13 for the interpolation, with our own scripts for the force constants and sums", "known_error": "In our tests of r²SCAN on insulators without moments, the highest optical frequency at Γ, without any longitudinal shift, was typically 1.3% from the measured one (91 crystals) and the entropy at 298 K 1.2% (62), with nine in ten within about 6 and 4%, but one soft polar mode was 30% too low."}, "notes": ["The force constants are from frozen waves at 4 distinct wavevectors, on a superlattice that is at least 8 Å across.", "The LO–TO splitting is from Born charges and ε∞ found by perturbation theory with r²SCAN.", "The sums over the modes are given whether or not the crystal survives to each temperature, and leave out anharmonicity and thermal expansion.", "An instability between the calculated wavevectors could be missed, as could a weak one to a uniform strain.", "The Debye temperature is that of a Debye spectrum with the same mean frequency, and can lie far from the usual one, which rests on the sound waves.", "The dispersion's lines are in the reciprocal axes of the conventional cell, and run from Γ up to the wave that doubles the primitive cell. A point with * is interpolated, which is least sure for the lowest branches, and can make a real mode imaginary. At ζ = 0 the longitudinal modes have their shift for that direction. On a superlattice under 10 Å across, a low mode with * can be off by half or more, as one was in our test of HfVGe.", "The vibrations are calculated without spin–orbit coupling, which can shift them with such heavy atoms.", "The remaining notes are on the crystal's structure and ground state.", "The ground state's two gaps alone don't show whether spin–orbit coupling has inverted the bands.", "Without spin–orbit coupling, the gap in r²SCAN+rVV10 of a compound of Pb, Bi or Po can be far wider than the real one, as it is in PbTe and Bi₂Te₃.", "With spin–orbit coupling a gap in r²SCAN+rVV10 is usually too narrow, unless the bands are inverted, so it needn't be nearer the real one than the gap without."], "caution": "Some of these results are doubtful; see the notes after them.", "values": {"has_imaginary_modes": false, "highest_frequency_cm-1": 174, "optical_frequencies_at_gamma_cm-1": [25, 25, 39, 39, 43, 51, 51, 65, 65, 67, 96, 97, 97, 115, 115, 121, 135, 135, 140, 140, 154, 159, 171, 174], "frequencies_at_zone_boundary_cm-1": {"A": [13, 13, 18, 22, 22, 35, 39, 39, 51, 51, 70, 71, 71, 90, 90, 95, 117, 117, 135, 135, 140, 140, 154, 158, 160, 173, 173], "L": [37, 39, 45, 46, 50, 52, 55, 55, 60, 74, 79, 80, 87, 95, 96, 96, 106, 112, 122, 130, 130, 132, 136, 142, 148, 156, 159], "M": [38, 40, 45, 45, 50, 52, 55, 55, 60, 73, 81, 83, 87, 89, 94, 96, 109, 116, 122, 128, 130, 133, 133, 145, 148, 156, 159]}, "dispersion_cm-1": {"(ζ, 0, 0)": {"ζ = 0": [0, 0, 0, 25, 25, 39, 39, 43, 51, 51, 65, 67, 96, 97, 97, 113, 115, 121, 131, 135, 140, 140, 154, 159, 163, 171, 174], "ζ = 1/4*": [37, 41, 42, 44, 44, 46, 49, 57, 62, 70, 75, 83, 97, 103, 109, 109, 117, 121, 122, 125, 128, 132, 141, 148, 153, 158, 167], "ζ = 1/2": [38, 40, 45, 45, 50, 52, 55, 55, 60, 73, 81, 83, 87, 89, 94, 96, 109, 116, 122, 128, 130, 133, 133, 145, 148, 156, 159]}, "(ζ, ζ, 0)": {"ζ = 0": [0, 0, 0, 25, 25, 39, 39, 43, 51, 51, 65, 67, 96, 97, 97, 113, 115, 121, 131, 135, 140, 140, 154, 159, 163, 171, 174], "ζ = 1/3*": [41, 41, 46, 49, 56, 56, 56, 63, 63, 78, 87, 87, 106, 111, 111, 115, 115, 116, 116, 119, 119, 125, 125, 125, 132, 145, 145], "ζ = 1/2": [38, 40, 45, 45, 50, 52, 55, 55, 60, 73, 81, 83, 87, 89, 94, 96, 109, 116, 122, 128, 130, 133, 133, 145, 148, 156, 159]}, "(0, 0, ζ)": {"ζ = 0": [0, 0, 0, 25, 25, 39, 39, 43, 51, 51, 65, 65, 67, 96, 97, 97, 115, 115, 135, 135, 140, 140, 153, 159, 160, 172, 174], "ζ = 1/4*": [8, 8, 12, 24, 24, 39, 39, 39, 51, 51, 68, 68, 69, 94, 94, 96, 116, 116, 135, 135, 140, 140, 154, 158, 160, 172, 174], "ζ = 1/2": [13, 13, 18, 22, 22, 35, 39, 39, 51, 51, 70, 71, 71, 90, 90, 95, 117, 117, 135, 135, 140, 140, 154, 158, 160, 173, 173]}}, "density_of_states": {"bin_width_cm-1": 10, "percent_of_modes": [0, 0, 1, 3, 16, 10, 4, 4, 6, 5, 8, 10, 12, 6, 7, 5, 2, 0]}, "mean_frequency_cm-1": 95, "mean_frequency_by_element_cm-1": {"Pb": 61, "Bi": 71, "Se": 117}, "debye_temperature_of_the_mean_frequency_K": 181, "widest_gap_cm-1": 0, "zero_point_energy_meV_per_atom": 17.6, "vibrational_free_energy_meV_per_atom": {"50 K": 16, "100 K": 8, "200 K": -24, "298 K": -68, "600 K": -246, "1000 K": -542}, "vibrational_entropy_J_per_K_mol_atoms": {"50 K": 9.4, "100 K": 21.9, "200 K": 37.7, "298 K": 47.3, "600 K": 64.6, "1000 K": 77.3}, "isochoric_heat_capacity_J_per_K_mol_atoms": {"50 K": 14.2, "100 K": 21.1, "200 K": 23.9, "298 K": 24.4, "600 K": 24.8, "1000 K": 24.9}, "isochoric_specific_heat_at_298_K_J_per_g_K": 0.179, "mean_on_site_force_constant_N_per_m": {"Pb": 53, "Bi": 81, "Se": 68}, "rms_displacement_along_one_axis_at_298_K_Å": {"Pb": 0.113, "Bi": 0.113, "Se": 0.102}, "rms_displacement_along_one_axis_at_0_K_Å": {"Pb": 0.039, "Bi": 0.038, "Se": 0.045}, "rms_displacement_by_axis_at_298_K_Å": {"Pb": {"c": 0.121, "perpendicular to c": 0.109}, "Bi": {"c": 0.122, "perpendicular to c": 0.108}, "Se": {"c": 0.109, "perpendicular to c": 0.099}}}, "structure": {"cell": {"a": 4.223, "c": 16.877}, "sites": [["Pb", "2d", "1/3", "2/3", 0.1089], ["Bi", "2c", 0, 0, 0.3298], ["Se", "1a", 0, 0, 0], ["Se", "2d", "1/3", "2/3", 0.4186], ["Se", "2d", "1/3", "2/3", 0.7833]], "relaxed_in": "r²SCAN+rVV10", "starting_structure": "a calculated one from the Materials Project"}, "ground_state": {"method": "r²SCAN+rVV10", "program": "dft", "energy_above_hull_meV_per_atom": 3, "magnetic_order": "none"}, "notes_on_the_results": {"notes": ["The optical frequencies at Γ are without the shift of the longitudinal modes, which takes none above the highest.", "The zone's boundary is listed only where a wave doubles the cell. The softest mode there has 40% of its kinetic energy on Pb, 35% on Bi and 25% on Se, and moves the atoms mostly perpendicular to c.", "The spectrum has no gap wider than 6 cm⁻¹.", "The displacements are rough, since they rest on long waves that slide layers, chains or molecules past one another."]}, "run_times": {"this_property": ["r²SCAN+rVV10 single point (9 atoms, 288 k-points): 21 s on 4 vCPUs (AMD EPYC).", "r²SCAN+rVV10 single point, 36 runs: from 16 s (9 atoms, 288 k-points) to 68 s (18 atoms, 144 k-points) on 16 vCPUs (AMD EPYC), summing to 26 min.", "r²SCAN DFPT permittivity and Born charges with their ground state (9 atoms, 225 k-points, 1,152-point k-mesh for the density and further k-points of its own for the field's response): 53 s on 16 vCPUs (AMD EPYC).", "phonopy, phonon spectrum and thermal properties from given force constants (9 atoms): 2 s on 4 vCPUs (AMD EPYC).", "phonopy, phonon density of states from given force constants (9 atoms): 2 s on 4 vCPUs (AMD EPYC).", "phonopy, phonon dispersion from given force constants (9 atoms): 2 s on 4 vCPUs (AMD EPYC).", "Together these used 7.1 vCPU-hours."]}}